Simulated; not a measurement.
{"formula": "CaLaPd4Ga2", "space_group": "P-6m2", "property": "electric field gradients and quadrupole couplings", "method": {"name": "r²SCAN", "program": "our DFT code", "known_error": "In our tests on 74 crystals, 83 quadrupole couplings of various elements lay typically 10% from the measured ones, and within 25% four times in five, though small ones can be far off."}, "notes": ["The gradients are for atoms at rest. Vzz is the tensor's principal value of largest size. A coupling is the size of eQVzz/h, for the isotope's tabulated quadrupole moment Q (Stone, IAEA, INDC(NDS)-0833, 2021). A site's number counts its element's sites in the structure's order."], "caution": "Some of these results are doubtful; see the notes after them.", "values": {"sites": {"Ca": {"Vzz_1e21_V_per_m2": -2.13, "asymmetry": 0.0, "isotope": "43Ca", "quadrupole_coupling_size_MHz": 2.1, "highest_NQR_line_MHz": 0.45}, "La": {"Vzz_1e21_V_per_m2": -11.5, "asymmetry": 0.0, "isotope": "139La", "quadrupole_coupling_size_MHz": 57.2, "highest_NQR_line_MHz": 12.2}, "Pd1": {"Vzz_1e21_V_per_m2": 6.76, "asymmetry": 0.0, "isotope": "105Pd", "quadrupole_coupling_size_MHz": 108, "highest_NQR_line_MHz": 32.4}, "Pd2": {"Vzz_1e21_V_per_m2": 5.29, "asymmetry": 0.0, "isotope": "105Pd", "quadrupole_coupling_size_MHz": 84.5, "highest_NQR_line_MHz": 25.3}, "Ga": {"Vzz_1e21_V_per_m2": 10.3, "asymmetry": 0.0, "Vzz_axis": "along c", "isotope": "69Ga", "quadrupole_coupling_size_MHz": 42.4, "highest_NQR_line_MHz": 21.2}}}, "structure": {"cell": {"a": 4.387, "c": 9.578}, "sites": [["Ca", "1a", 0, 0, 0], ["La", "1d", "1/3", "2/3", 0.5], ["Pd", "2g", 0, 0, 0.3128], ["Pd", "2h", "1/3", "2/3", 0.1803], ["Ga", "2i", "2/3", "1/3", 0.2424]], "relaxed_in": "r²SCAN", "starting_structure": "a calculated one from the Open Quantum Materials Database"}, "ground_state": {"method": "r²SCAN", "program": "our DFT code", "energy_above_hull_meV_per_atom": 46, "magnetic_order": "none"}, "notes_on_the_results": {"notes": ["By Löwdin's projections, Ga's p orbital along the axis of Vzz holds 0.66 electrons, and the two across it 0.82 each on average. These counts move charge from anions to cations, so they compare only between sites with like neighbours, and to about 0.03 electron. In our tests an imbalance of under 0.2 electron followed the gradient poorly.", "The gradient at Pd1 and Pd2 is what is left of large parts that cancel. In our repeats of gradients over 0.3 × 10²¹ V/m² that passed our other checks, our DFT code's and VASP's sizes differed by over a quarter at 3 of 36 sites of Pd and 12 of 55 of Pt.", "At Ca, La, Pd1 and Pd2, a coarser mesh of k-points may change the gradient by up to a quarter, or by 0.04 × 10²¹ V/m² where it is small."]}, "run_times": {"this_property": ["Our DFT code, r²SCAN single point with electric field gradients (8 atoms, 3,249 k-points): 18 s on 16 vCPUs (AMD EPYC).", "Our DFT code, r²SCAN single point with electric field gradients (8 atoms, 1,575 k-points): 32 s on 4 vCPUs (AMD EPYC).", "Our DFT code, r²SCAN single point (8 atoms, 726 k-points): 31 s on 4 vCPUs (AMD EPYC).", "Together these used 9.0 vCPU-minutes."]}}